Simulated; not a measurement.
{"reaction": "AlHMe2 + H2O → AlHMe(OH) + CH4", "what": "Exchange of Me in hydridodimethylaluminium (DMAH) with H2O, in the gas", "ligands": {"Me": "methyl", "OH": "hydroxo"}, "about": "Each species is calculated as one uncharged molecule in vacuum, in its lowest form found, whatever its form in a real solid, liquid or vapour. Molecules are chosen to fill series, and some have never been made.", "series": ["Exchange of Me in AlMe2Z with H2O, in the gas", "Exchange of Me in AlHMe2 with a co-reactant, in the gas"], "method": {"program": "The DFT code, in Gaussian basis sets, with all electrons and scalar relativity (X2C).", "structures": "Shapes, conformers and spins were searched with the learned potential OrbMol-v2. The lowest few of each spin were then relaxed in PBE0-D3(BJ), which also gave the harmonic vibrations. That used x2c-TZVPPall on C and H, and the energies' basis on other atoms.", "energies": "Single points on those structures, each with a search for lower electronic states, in x2c-TZVPPall (quadruple zeta from K on) with added diffuse functions, and with no counterpoise correction. Open shells are unrestricted, and so is a singlet where that lowers it. Each species has the spin that is lowest in ωB97M-V, which is the main method. ωB97M(2) is a double hybrid.", "CCSD(T)": "On restricted Hartree–Fock orbitals, in x2c-TZVPPall, plus MP2's change on going to x2c-QZVPPall with added diffuse functions. Hf to Hg instead have cc-pwCVTZ-PP and cc-pwCVQZ-PP, with core potentials. The valence is correlated, with any shells just under it, and the rest is frozen. It isn't extrapolated to a complete basis.", "thermal_terms": "An ideal gas at 1 bar, of rigid rotors with PBE0-D3(BJ)'s unscaled harmonic vibrations. The entropy of modes under about 100 cm⁻¹ is damped by Grimme's formula. Only one conformer counts, so entropies and free energies of floppy molecules are rough. All the methods share these terms, and the spin–orbit shift.", "charges_and_bond_orders": "Intrinsic charges and spin populations come from the DFT code's own form of intrinsic atomic orbitals, and bond orders are Wiberg–Mayer indices in similar orbitals.", "spin_orbit_coupling": "Only degenerate radicals' first-order lowering is counted, from their PBE0 orbitals, or for a free atom from the DFT code's built-in PBE atom."}, "check_against_measurements": "This reaction counts as unchecked, as the check had too few cases like it. On 30 measured exchange enthalpies (nearly all the mean, per ligand, of replacing all of a centre's halides, methyls or hydrides with HF or water), ωB97M-V is off by a mean of 5 kJ/mol (11%), and passes the marks that were set beforehand.", "check_of_the_search": "Of 139 random reactions that were searched again, with 2.5 times the effort and other random starts, 0 of 263 species and 2 of 32 saddles came out over 4 kJ/mol lower. The largest fall in a barrier was 41 kJ/mol (13%). The reaction enthalpies moved by a mean of 0.1 kJ/mol (0.04%). That leaves out 1 whose repeat hadn't ended.", "products_less_reactants": {"enthalpy_at_298_K_kJ_per_mol": {"ωB97M-V": -143.6, "PBE0-D3(BJ)": -137.4, "r²SCAN-D4": -148.2, "ωB97M(2)": -145.4, "CCSD(T)": -146.7}, "agreement": "The 5 values agree on its sign. They span 11 kJ/mol, or 7% of ωB97M-V's.", "its_parts_kJ_per_mol": {"ωB97M-V electronic energy": -146.6, "spin–orbit shift": 0.0, "PBE0-D3(BJ) zero-point energy": 5.5, "heating to 298 K": -2.5}, "PBE0-D3(BJ)_entropy_at_298_K_J_per_mol_K": -18, "ωB97M-V_Gibbs_energy_at_1_bar_kJ_per_mol": {"298 K": -138, "500 K": -135, "700 K": -132}, "D3(BJ)_dispersion's_part_of_PBE0's_value_kJ_per_mol": 1.7}, "barrier": {"path": "One step, in the reactant's spin, in which one molecule of the co-reactant binds to the centre, and passes a hydrogen to the leaving ligand's donor atom. No other mechanism was searched, and one may be faster. Any complex of the two reactants isn't calculated here. Where a Lewis acid meets a base such as NH3 or H2O, the barrier from their complex can be higher by 100 kJ/mol or more.", "search": "It's the lowest found in 16 tries with the learned potential OrbMol-v2, refined in PBE0-D3(BJ). Only the potential's own saddle, which lies close by, was followed downhill to both sides.", "check_against_measurements": "This kind of step is unchecked, as the check had no such case. A check on 9 measured activation energies (of β-hydride elimination from alkyls of B, Al and Ga, and of the decay of SiH4, Si2H6 and GeH4) missed its marks, as only 5 gave a saddle in PBE0. With ωB97M-V added for such saddles, 9 of the same cases give one, and ωB97M-V is off by a mean of 10 kJ/mol (6.3%), and most on Si2H6, whose saddle lies under its products. Its changes between like molecules are 83% off, and too few are clear for a verdict.", "notes": ["The saddle lies below the separate reactants, which first bind to each other."], "from_the_separate_reactants_to_the_saddle_without_tunnelling": {"enthalpy_at_298_K_kJ_per_mol": {"ωB97M-V": -12.1, "PBE0-D3(BJ)": -21.8, "r²SCAN-D4": -32.6, "ωB97M(2)": -8.1, "CCSD(T)": -8.9}, "agreement": "The 5 values agree on its sign. They span 24 kJ/mol, or 202% of ωB97M-V's.", "its_parts_kJ_per_mol": {"ωB97M-V electronic energy": -7.2, "spin–orbit shift": 0.0, "PBE0-D3(BJ) zero-point energy": 2.0, "heating to 298 K": -6.9}, "PBE0-D3(BJ)_entropy_at_298_K_J_per_mol_K": -154, "ωB97M-V_Gibbs_energy_at_1_bar_kJ_per_mol": {"298 K": 34, "500 K": 64, "700 K": 94}, "D3(BJ)_dispersion's_part_of_PBE0's_value_kJ_per_mol": -6.3}, "saddle_in_PBE0-D3(BJ)": {"imaginary_wavenumber_cm⁻¹": 1215, "breaking": [{"bond": "O–H", "length_Å": 1.185, "order": 0.44}, {"bond": "Al–C", "length_Å": 2.127, "order": 0.42}], "forming": [{"bond": "C–H", "length_Å": 1.485, "order": 0.33}, {"bond": "Al–O", "length_Å": 1.888, "order": 0.42}], "moving_hydrogen's_intrinsic_charge_e": 0.34, "centre's_intrinsic_charge_e": 1.07, "atoms_Å": "Al 0.000 0.000 0.000; H -0.690 -1.418 -0.207; C -0.283 1.113 1.572; H -1.341 1.361 1.694; H 0.270 2.054 1.513; H 0.030 0.604 2.488; C 2.063 -0.116 -0.504; H 2.124 -0.828 0.335; H 2.517 -0.656 -1.339; H 2.703 0.725 -0.234; O -0.031 0.960 -1.626; H 1.041 0.518 -1.374; H -0.424 0.550 -2.399"}}, "rates": {"method": "Transition-state theory for this one path, with no tunnelling or recrossing, for a free precursor molecule in 100 Pa of the co-reactant. It's capped where the step or its reverse would outrun the collisions of hard spheres 5 Å across. Where the two bind by over about 90 kJ/mol, most of the precursor can be held as their complex, and reacts more slowly than this. It's the forward rate alone, in the high-pressure limit, so a small molecule at a reactor's pressure can be far slower, and a surface far faster. The rates aren't checked against measurements, and an error of 10 kJ/mol changes one 8-fold at 300 °C. The methods share their entropies, whose error can be tenfold too, and isn't in the spread.", "200 °C": {"log10_of_the_rate_per_s": {"ωB97M-V": 3.3, "PBE0-D3(BJ)": 4.4, "r²SCAN-D4": 5.6, "ωB97M(2)": 2.9, "CCSD(T)": 3.0}, "spread_across_methods_in_powers_of_ten": 2.7, "in_ωB97M-V": {"set_by": "the saddle", "ΔH_kJ_per_mol": -12, "log10_of_the_prefactor_of_exp(−ΔH/RT)_per_s": 2.0}}, "300 °C": {"log10_of_the_rate_per_s": {"ωB97M-V": 3.2, "PBE0-D3(BJ)": 4.1, "r²SCAN-D4": 5.1, "ωB97M(2)": 2.9, "CCSD(T)": 2.9}, "spread_across_methods_in_powers_of_ten": 2.2, "in_ωB97M-V": {"set_by": "the saddle", "ΔH_kJ_per_mol": -12, "log10_of_the_prefactor_of_exp(−ΔH/RT)_per_s": 2.1}}, "400 °C": {"log10_of_the_rate_per_s": {"ωB97M-V": 3.1, "PBE0-D3(BJ)": 3.9, "r²SCAN-D4": 4.7, "ωB97M(2)": 2.8, "CCSD(T)": 2.9}, "spread_across_methods_in_powers_of_ten": 1.9, "in_ωB97M-V": {"set_by": "the saddle", "ΔH_kJ_per_mol": -11, "log10_of_the_prefactor_of_exp(−ΔH/RT)_per_s": 2.3}}}, "species": [{"species": "AlHMe2", "name": "hydridodimethylaluminium (DMAH)", "formula": "C2H7Al", "spin": "singlet", "starts_relaxed": {"by the learned potential": 16, "by DFT, until clearly higher": 1}, "in_PBE0-D3(BJ)": {"bonds_to_the_centre": [{"ligand": "H", "count": 1, "distances_Å": {"Al–H": 1.593}, "bond_order": 0.9, "relaxed_force_constant_N_per_m": 203, "ligand's_intrinsic_charge_e": -0.25}, {"ligand": "Me", "count": 2, "distances_Å": {"Al–C": 1.953}, "bond_order": 0.84, "relaxed_force_constant_N_per_m": 229, "ligand's_intrinsic_charge_e": -0.39}], "angles_degrees": {"C–Al–C": [121], "C–Al–H": [119, 120]}, "centre's_charge_e": {"intrinsic": 1.03, "Bader": 2.27}, "dipole_moment_D": 0.67, "highest_filled_level_eV": -7.76, "orbital_gap_eV": 6.87, "zero_point_energy_kJ_per_mol": 201.6, "entropy_at_298_K_J_per_mol_K": 316, "strongest_harmonic_infrared_bands_[cm⁻¹,km/mol]": [[710, 130], [740, 80], [776, 264], [1216, 54], [1884, 245]], "atoms_Å": "Al 0.000 0.000 0.000; H -1.112 -0.915 -0.681; C -0.494 1.126 1.518; H -1.527 1.475 1.458; H 0.158 1.996 1.629; H -0.413 0.551 2.447; C 1.837 -0.031 -0.665; H 2.546 -0.225 0.146; H 2.001 -0.779 -1.443; H 2.112 0.944 -1.080"}}, {"species": "H2O", "name": "water", "formula": "H2O", "smiles": "O", "spin": "singlet"}, {"species": "AlHMe(OH)", "name": "hydrido(hydroxo)(methyl)aluminium", "formula": "CH5AlO", "spin": "singlet", "starts_relaxed": {"by the learned potential": 24, "by DFT, until clearly higher": 4}, "in_PBE0-D3(BJ)": {"bonds_to_the_centre": [{"ligand": "H", "count": 1, "distances_Å": {"Al–H": 1.587}, "bond_order": 0.87, "relaxed_force_constant_N_per_m": 208, "ligand's_intrinsic_charge_e": -0.26}, {"ligand": "Me", "count": 1, "distances_Å": {"Al–C": 1.939}, "bond_order": 0.84, "relaxed_force_constant_N_per_m": 241, "ligand's_intrinsic_charge_e": -0.38}, {"ligand": "OH", "count": 1, "distances_Å": {"Al–O": 1.701}, "bond_order": 0.83, "relaxed_force_constant_N_per_m": 393, "ligand's_intrinsic_charge_e": -0.51}], "angles_degrees": {"C–Al–H": [124], "C–Al–O": [117], "H–Al–O": [118]}, "centre's_charge_e": {"intrinsic": 1.15, "Bader": 2.34}, "dipole_moment_D": 0.61, "highest_filled_level_eV": -7.99, "orbital_gap_eV": 7.41, "zero_point_energy_kJ_per_mol": 146.4, "entropy_at_298_K_J_per_mol_K": 300, "strongest_harmonic_infrared_bands_[cm⁻¹,km/mol]": [[463, 170], [542, 118], [696, 156], [868, 186], [1907, 214]], "atoms_Å": "Al 0.000 0.000 0.000; H -1.269 -0.456 -0.837; C 0.111 -0.076 1.935; H 1.093 0.230 2.300; H -0.638 0.574 2.396; H -0.088 -1.087 2.302; O 1.352 0.597 -0.841; H 1.384 0.675 -1.791"}}, {"species": "CH4", "name": "methane", "formula": "CH4", "smiles": "C", "spin": "singlet"}], "run_times": ["search over shapes, conformers and spins, with the learned potential OrbMol-v2, 4 runs (3 to 10 atoms): 13 to 29 s each on 4 vCPUs (AMD EPYC).", "PBE0-D3(BJ) relaxations and vibrations, in the DFT code, 4 runs (3 to 10 atoms): 7 to 49 s each on 4 vCPUs (AMD EPYC).", "single points in four functionals, with PBE0's charges and bond orders, in the DFT code, 5 runs (3 to 13 atoms): 13 to 33 s each on 4 vCPUs (AMD EPYC).", "CCSD(T) in a triple-zeta basis, and MP2 in a quadruple-zeta one, in the DFT code, 2 runs (8 to 10 atoms): 7 to 8 s each on 8 vCPUs (AMD EPYC).", "CCSD(T) in a triple-zeta basis, and MP2 in a quadruple-zeta one, in the DFT code, 2 runs (3 to 5 atoms): 3 to 5 s each on 4 vCPUs (AMD EPYC).", "search for the saddle point, with the learned potential OrbMol-v2 (13 atoms): 118 s on 4 vCPUs (AMD EPYC).", "PBE0-D3(BJ) saddle search and vibrations, in the DFT code (13 atoms): 23 s on 4 vCPUs (AMD EPYC).", "CCSD(T) in a triple-zeta basis, and MP2 in a quadruple-zeta one, in the DFT code (13 atoms): 15 s on 16 vCPUs (AMD EPYC)."]}